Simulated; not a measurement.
{"formula": "TcOCl2", "space_group": "C2/m", "property": "relaxed structure and formation energy", "method": {"name": "r²SCAN+rVV10", "program": "dft", "known_error": "On layered crystals in our tests, it missed measured formation enthalpies by 0.08 eV per atom and volumes by 1.9% on average. Its competing phases and elements may have used any of our builds. Put on one zero, their energies agreed within 0.13 meV per atom in nine of ten, but about one magnetic run in fifty ended in another state."}, "notes": ["A learned potential took the relaxation's first steps, and DFT finished it. No distortion of lower symmetry was looked for, except any that an order of spins or orbitals brings, so the crystal may be unstable against one.", "The hull is built from a list of measured and predicted phases of these elements, in the same method. Most of those were relaxed by a learned potential and then loosely by DFT, which in a few left the potential's cell as it was.", "In our tests the cohesive energies of 22 transition metals missed by 0.4 eV per atom on average, and a compound carries its elements' errors in proportion.", "The density takes Tc's mass number as 98.", "The states at the Fermi level are averaged over about 0.1 eV.", "A label such as Cl1 counts that element's sites, in the structure's order.", "The formation energy is relative to hcp Tc, O₂ molecules and Cl₂ molecules.", "Technetium has no stable isotope, so this crystal is radioactive.", "Without a U, r²SCAN+rVV10 can turn an insulating oxide or halide with moments into a metal.", "r²SCAN+rVV10 can give a metal moments that are too large, or that the real one lacks, and can choose the wrong order."], "structure": {"cell": {"a": 12.46, "b": 3.688, "c": 6.714, "beta": 105.84}, "sites": [["Tc", "4i", 0.0004, 0, 0.2659], ["O", "4i", 0.4995, 0, 0.7342], ["Cl", "4i", 0.1372, 0, 0.0685], ["Cl", "4i", 0.1511, 0, 0.5777]], "relaxed_in": "r²SCAN+rVV10", "before_relaxation": {"source": "a calculated one from the Open Quantum Materials Database", "space_group": "C2/m", "cell": {"a": 13.263, "b": 3.725, "c": 6.765, "beta": 106.03}, "sites": [["Tc", "4i", 0.0001, 0, 0.2658], ["O", "4i", 0.4999, 0, 0.7341], ["Cl", "4i", 0.1293, 0, 0.0697], ["Cl", "4i", 0.1429, 0, 0.5778]]}}, "values": {"formation_energy_eV_per_atom": -1.226, "energy_above_hull_meV_per_atom": 68, "cohesive_energy_eV_per_atom": 4.26, "band_gap_eV": 0.0, "states_at_fermi_level_per_eV_per_atom": 0.39, "unenhanced_sommerfeld_coefficient_mJ_per_K2_per_mol_of_atoms": 0.92, "density_g_per_cm3": 4.14, "volume_Å3_per_atom": 18.55, "magnetic_order": "antiferromagnetic", "kind_of_order_is_decided_in_this_method": true, "net_moment_μB_per_formula_unit": 0.0, "dimensions_of_bonding": 2, "is_polar": false, "nearest_neighbours_Å": {"Tc–O": 1.84, "Tc–Cl": 2.4}, "neighbours": {"Tc": "2 O at 1.84 Å (180° apart), 4 Cl (2 at 2.40, 1 at 2.42 and 1 at 2.43 Å) and 1 Tc at 3.15 Å [TcO₂Cl₄ octahedron, angles 85 to 98°]", "O": "2 Tc at 1.84 Å (180° apart)", "Cl1": "2 Tc at 2.42 and 2.43 Å (95° apart)", "Cl2": "2 Tc at 2.40 Å (82° apart)"}, "lowest_mixture_of_other_formulas": [{"formula": "TcCl4", "space_group": "Pbca", "share_of_atoms": 0.625, "formation_energy_eV_per_atom": -1.039, "structure_is_from": "the Materials Project"}, {"formula": "TcO2", "space_group": "Pbcn", "share_of_atoms": 0.375, "formation_energy_eV_per_atom": -1.719, "structure_is_by_analogy": true}], "energy_above_that_mixture_meV_per_atom": 68}, "notes_on_the_results": {"notes": ["Through its 2 O and 4 Cl, Tc shares edges with 2 Tc, and corners with 2 Tc (Tc–O–Tc 180°).", "The strongest bonds, judged by their lengths, form layers, and the shortest contact between those is Cl–Cl at 3.46 Å.", "Another structure of this formula, one built by analogy with a form of RuOCl₂, in space group Immm, lies 10 meV per atom above the crystal."]}, "run_times": {"relaxation_and_ground_state": ["The learned potential PET-MAD, first guess at the structure, which DFT may not use (8 atoms): 8 s on 4 vCPUs (AMD EPYC).", "r²SCAN+rVV10 single point, 2 runs (8 atoms): 16 s (200 k-points, light settings) and 22 s (72 k-points, spin-polarised) on 4 vCPUs (Intel Xeon).", "r²SCAN+rVV10 single point, 16 runs (spin-polarised, light settings): from 5 s (8 atoms, 216 k-points) to 26 s (16 atoms, 120 k-points) on 16 vCPUs, summing to 3.1 min.", "r²SCAN+rVV10 relaxation, 13 runs: from 5 s (8 atoms, 240 k-points, 2 steps) to 2.3 min (8 atoms, 640 k-points, spin-polarised, 8 steps) on 16 vCPUs, summing to 8.4 min.", "r²SCAN+rVV10 single point (8 atoms, 200 k-points, spin-polarised, light settings): 58 s on 16 vCPUs (Intel Xeon).", "r²SCAN+rVV10 single point with band energies (16 atoms, 324 k-points, bands at 427 k-points, spin-polarised): 2.0 min on 16 vCPUs (Intel Xeon).", "Together these used 3.9 vCPU-hours."]}}